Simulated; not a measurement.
{"formula": "K2Mn2C12O12·2H2O", "space_group": "P2_1/c", "property": "vacancy", "of": {"defect": "H vacancy", "site": ["H", "4e", 0.4154, 0.2522, 0.524], "charge": 0}, "method": {"name": "r²SCAN+rVV10 supercell, relaxed in a fixed cell", "program": "dft", "known_error": "In 25 pure metals the vacancy's energy was 0.3 eV from the measured one on average and up to 1.1 eV off, and five vacancies other than O's in compounds with a gap were 0.2 to 1.1 eV too low; no alloy or metallic compound was checked, and of magnetic compounds only two oxides, whose O vacancies were 0.3 and 0.9 eV too high."}, "notes": ["It is in an antiferromagnetic supercell of 136 atoms that repeats every 9.3 Å.", "In the compound the chemical potential of H is at most its element's, and wherever it is lower, the vacancy costs less by as much.", "Only the neutral defect was calculated, though in a crystal with a gap a charged one may cost less.", "An element's sites are numbered in the order in which the structure lists them.", "The remaining notes are on the crystal's structure and ground state.", "Without a U, the gap in r²SCAN+rVV10 of a compound with moments on an open d shell can be several times too narrow.", "r²SCAN+rVV10 can choose the wrong magnetic order, or give one to a crystal that really has none."], "values": {"formation_energy_with_its_atom_put_in_its_element_eV": 1.04, "the_same_with_no_atom_moved_eV": 2.46, "element_as": "H₂ molecules", "change_of_net_moment_muB": 1.0}, "structure": {"cell": {"a": 8.354, "b": 10.812, "c": 9.303, "beta": 118.49}, "sites": [["K", "4e", 0.1153, 0.1746, 0.1238], ["Mn", "4e", 0.4161, 0.5967, 0.6825], ["H", "4e", 0.3724, 0.1132, 0.4796], ["H", "4e", 0.4154, 0.2522, 0.524], ["C", "4e", 0.0529, 0.5618, 0.9], ["C", "4e", 0.1162, 0.6167, 0.7872], ["C", "4e", 0.1212, 0.0108, 0.6685], ["C", "4e", 0.173, 0.5536, 0.0674], ["C", "4e", 0.2441, 0.0314, 0.8487], ["C", "4e", 0.3443, 0.6286, 0.1325], ["O", "4e", 0.0355, 0.7067, 0.7002], ["O", "4e", 0.2051, 0.522, 0.4479], ["O", "4e", 0.2473, 0.5557, 0.7873], ["O", "4e", 0.3242, 0.7346, 0.0702], ["O", "4e", 0.3733, 0.1074, 0.8873], ["O", "4e", 0.3879, 0.1744, 0.5615], ["O", "4e", 0.4938, 0.587, 0.2417]], "relaxed_in": "r²SCAN+rVV10", "starting_structure": "a measured one from the Crystallography Open Database"}, "ground_state": {"method": "r²SCAN+rVV10", "program": "dft", "energy_above_hull_meV_per_atom": 127, "magnetic_order": "antiferromagnetic"}, "notes_on_the_results": {"notes": ["Of the sites that DFT relaxed, the cheapest is H2.", "Relaxing moves the nearest atom, O, by 0.32 Å outwards. The distances that shorten by 0.4 Å or more, to under 3.6 Å, are 1 Mn–O from 2.31 to 1.81 Å, 1 H–Mn from 2.78 to 2.35 Å, 1 H–K from 3.80 to 3.37 Å, 1 H–Mn from 4.22 to 3.50 Å, 1 O–O from 3.26 to 2.79 Å, 1 H–O from 3.08 to 2.32 Å and 7 more, which may include new bonds. One further H atom moves by 1.3 Å.", "The crystal's gap in r²SCAN+rVV10 is 1.73 eV, and the vacancy leaves 1.0 empty states in it, about 0.8 eV above the valence band.", "A learned potential (PET-OMat) gave DFT its first guesses, and found no other low minimum by pushing the atoms around this vacancy. From the undistorted crystal, DFT reached the same energy. Also relaxed: H1, at the same energy (its largest move is H's 0.72 Å and its shortest new contact is Mn–O at 1.81 Å)."]}, "run_times": {"this_property": ["The learned potential PET-OMat, relaxations of a supercell with a vacancy (135 atoms, 2 defect positions): 10 min on 16 vCPUs (AMD EPYC).", "r²SCAN+rVV10 relaxation in a fixed cell, 5 runs (4 k-points, spin-polarised): from 70 s (136 atoms, 6 steps) to 2.4 min (135 atoms, 11 steps) on 16 vCPUs (AMD EPYC), summing to 8.8 min.", "r²SCAN+rVV10 single point, 7 runs (spin-polarised): from 17 s (68 atoms, 8 k-points) to 88 s (135 atoms, 12 k-points) on 16 vCPUs (AMD EPYC), summing to 6.9 min.", "Together these used 6.9 vCPU-hours.", "Its runs, timed or not, include those on the perfect crystal, but not any shared ones behind its element's energy."]}}